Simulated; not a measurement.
{"formula": "Rb5NaAs2", "space_group": "P6_3/mmc", "property": "spin–orbit splittings at the band edges", "method": {"name": "r²SCAN with spin–orbit coupling", "program": "dft", "known_error": "In our tests on 11 semiconductors with no atom heavier than tellurium, r²SCAN's split-off energies were typically 5% under the measured ones (in Carrier and Wei, arXiv:cond-mat/0403409), while its gaps are usually too narrow, and its spin splittings have had only one test against measurement (Sakano et al., arXiv:1205.3005)."}, "notes": ["The bands, and so the gap, were made self-consistent with spin–orbit coupling, with no atom moved.", "The crystal has an inversion, which with time reversal keeps every level twofold, so no band's spins are split."], "caution": "The crystal's structure or ground state is in some doubt; see the notes after the results.", "values": {"r²SCAN_gap_without_the_coupling_eV": 0.24, "r²SCAN_gap_with_the_coupling_eV": 0.24, "valence_top_at": "M", "conduction_bottom_at": "Γ", "valence_spin_splitting_meV": 0, "valence_spin_splitting_coefficient_α_eV_Å": 0, "conduction_spin_splitting_meV": 0, "conduction_spin_splitting_coefficient_α_eV_Å": 0}, "structure": {"cell": {"a": 6.074, "c": 20.673}, "sites": [["Rb", "2c", "1/3", "2/3", 0.25], ["Rb", "4e", 0, 0, 0.1237], ["Rb", "4f", "1/3", "2/3", 0.0519], ["Na", "2d", "1/3", "2/3", 0.75], ["As", "4f", "1/3", "2/3", 0.6177]], "relaxed_in": "r²SCAN+rVV10", "starting_structure": "a calculated one from the Alexandria database"}, "ground_state": {"method": "r²SCAN+rVV10", "program": "dft", "energy_above_hull_meV_per_atom": 39, "magnetic_order": "none"}, "notes_on_the_results": {"notes": ["Without the coupling, neither edge is a threefold level that lies clear of the other bands, so no split-off energy is given.", "The remaining notes are on the crystal's structure and ground state.", "In r²SCAN+rVV10, a gap as narrow as this crystal's is often half the real one, or less."]}, "run_times": {"this_property": ["r²SCAN single point, 2 runs (16 atoms): 12 s (32 k-points) and 24 s (72 k-points) on 4 vCPUs (Intel Xeon).", "r²SCAN single point with band energies, 2 runs (16 atoms, 50 k-points): 8 s (bands at 18 k-points) and 46 s (bands at 44 k-points) on 16 vCPUs (Intel Xeon).", "r²SCAN single point with band energies (16 atoms, 50 k-points, bands at 10 k-points): 37 s on 4 vCPUs (Intel Xeon).", "r²SCAN+SOC single point with band energies (16 atoms, 50 k-points, with a search for the band edges over many further k-points): 15 s on 16 vCPUs (AMD EPYC).", "Together these used 23 vCPU-minutes."]}}